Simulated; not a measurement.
{"formula": "LiPbCrO4", "space_group": "Imma", "property": "magnetic ground state among collinear orders", "method": {"name": "r²SCAN+U (U = 1 eV on Cr)", "program": "dft", "known_error": "On oxides and halides with a U in our tests, it told rightly whether a magnet has a net moment or is an antiferromagnet in 158 of 184, missed measured ordered moments by 0.3 μB on average, and gave an order to 10 of 11 that really have none. Its competing phases and elements may have used any of our builds. Put on one zero, their energies agreed within 0.13 meV per atom in nine of ten, but about one magnetic run in fifty ended in another state."}, "notes": ["The moments are spins alone, and a site's is that within a sphere whose radius is about 0.4 of its atom's shortest bond.", "A label such as O1 counts that element's sites, in the structure's order.", "The values with spin–orbit coupling rest on a further run, with no atom moved and the spins started along c. All the others leave it out.", "In our tests on oxides, the gap in r²SCAN with a U missed measured ones by 0.5 eV on average, and was about as often too wide as too narrow."], "caution": "Some of these results are doubtful; see the notes after them.", "structure": {"cell": {"a": 5.988, "b": 6.54, "c": 8.726}, "sites": [["Li", "4e", 0, 0.25, 0.6178], ["Pb", "4a", 0, 0, 0], ["Cr", "4c", 0.25, 0.25, 0.25], ["O", "8h", 0, 0.0436, 0.2461], ["O", "8i", 0.2448, 0.25, 0.02]], "relaxed_in": "r²SCAN+U (U = 1 eV on Cr)", "starting_structure": "a calculated one from the Alexandria database"}, "values": {"magnetic_order": "antiferromagnetic", "kind_of_order_is_decided_in_this_method": true, "net_moment_μB_per_formula_unit": 0.0, "site_moments_μB": {"Cr": [2.44, -2.44], "O1": [0.04, -0.04]}, "with_spin_orbit": {"sizes_of_spin_moments_μB": {"Cr": 2.44}}, "without_it_on_the_same_k_points": {"sizes_of_spin_moments_μB": {"Cr": 2.44}}, "list_of_orders": [{"order": "the ground state's order (spins opposed in none of the Cr–Cr pairs at 3.00 Å, all at 5.45 Å and none at 6.53 Å)", "energy_meV_per_magnetic_atom": -25}, {"order": "spins opposed in none of the Cr–Cr pairs at 3.00 Å, half at 5.45 Å and all at 6.53 Å", "energy_meV_per_magnetic_atom": -13.0}, {"order": "spins opposed in all of the Cr–Cr pairs at 3.00 Å, all at 5.45 Å and none at 6.53 Å", "energy_meV_per_magnetic_atom": -12.7}, {"order": "spins opposed in half of the Cr–Cr pairs at 3.00 Å, half at 5.45 Å and all at 6.53 Å", "energy_meV_per_magnetic_atom": -12.5}, {"order": "parallel spins", "energy_meV_per_magnetic_atom": 0}]}, "ground_state": {"method": "r²SCAN+U", "program": "dft", "energy_above_hull_meV_per_atom": 104}, "notes_on_the_results": {"notes": ["By their coarse meshes of k-points, the list's energies can be several meV off.", "Spins are parallel out to 2.99 Å, and opposed in all of the Cr–Cr pairs at 5.45 Å and in none at 5.99 Å. The spins form alternating (001) layers, 4.4 Å apart.", "This is the lowest state found from nine collinear starts. The list's distances and energies, per Cr, are from rougher runs with fewer k-points, on the structure relaxed from parallel spins. With the two compared states relaxed and with the full k-points, this state lies 26 meV per Cr below parallel spins. The list leaves out further states, from −12.4 up."]}}